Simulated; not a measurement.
{"formula": "NdEr3S6", "space_group": "P2_1/m", "property": "band gap under pressure", "method": {"name": "r²SCAN, from cells of slightly less and more volume with the shape and atoms relaxed, at 0 K", "program": "our DFT code", "known_error": "In our tests of r²SCAN on nine mostly stiff crystals without moments, the gap's dE/d ln V was on average 1.0 eV from the measured one and its dE/dP 7 meV per GPa, though a soft crystal's error per GPa can be many times that; none of those tests used our PAW files with 4f in the core."}, "notes": ["With 4f held in the core, the band edges are those of the other electrons, and the real crystal may have a 4f level between them.", "The remaining notes are on the crystal's structure and ground state.", "Nd and Er are calculated as trivalent, with their 4f electrons held in the core, so those moments and levels are left out. Their PAW files are pslibrary's, regenerated with an added f projector that was set by agreement with VASP.", "The gap in r²SCAN is typically 20 to 30% too narrow, by our tests."], "structure": {"cell": {"a": 10.992, "b": 3.952, "c": 11.262, "beta": 108.85}, "sites": [["Nd", "2e", 0.0492, 0.25, 0.1952], ["Er", "2e", 0.1614, 0.25, 0.5868], ["Er", "2e", 0.4412, 0.25, 0.3328], ["Er", "2e", 0.6801, 0.25, 0.0019], ["S", "2e", 0.1186, 0.25, 0.9635], ["S", "2e", 0.3944, 0.25, 0.5584], ["S", "2e", 0.4777, 0.25, 0.1117], ["S", "2e", 0.7343, 0.25, 0.7719], ["S", "2e", 0.8027, 0.25, 0.2513], ["S", "2e", 0.9182, 0.25, 0.5932]], "relaxed_in": "r²SCAN", "starting_structure": "a calculated one from the Materials Project"}, "values": {"gap_slope_with_pressure_meV_per_GPa": -36.9, "gap_slope_with_log_volume_eV": 2.93, "least_direct_gap_slope_with_log_volume_eV": 2.93, "hydrostatic_bulk_modulus_GPa": 79.5}, "ground_state": {"method": "r²SCAN", "program": "our DFT code", "energy_above_hull_meV_per_atom": 0, "band_gap_eV": 1.33, "magnetic_order_without_4f_moments": "none"}, "notes_on_the_results": {"notes": ["With 2% less and more volume (steps of 0.02 in ln V), and the shape and atoms relaxed, the pressure changes by +1.66 and −1.52 GPa, which is a bulk modulus of 79.5 GPa. Each 1% of volume changes a by 0.37%, b by 0.36% and c by 0.26%, and the angles too.", "The r²SCAN gap changes by −60 meV when squeezed and by +57 meV when stretched, so dE/d ln V is 2.93 eV and dE/dP is −36.9 meV per GPa.", "The gap stays direct, so the least direct gap has nearly the same slope."]}, "run_times": {"this_property": ["Our DFT code, r²SCAN relaxation in a fixed cell, 7 runs (20 atoms, 90 k-points): from 21 s (3 steps) to 45 s (5 steps) on 16 vCPUs (AMD EPYC), summing to 3.6 min.", "Our DFT code, r²SCAN single point with band energies, 3 runs (20 atoms, bands at 32 k-points): from 11 s (24 k-points) to 13 s (20 k-points) on 16 vCPUs (AMD EPYC), summing to 35 s.", "Together these used 66 vCPU-minutes."]}}